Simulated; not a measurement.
{"formula": "LuCuB5O10", "space_group": "Ibam", "property": "effective masses", "method": {"name": "r²SCAN without spin–orbit coupling or phonons, as the bare bands' conductivity masses, averaged over each edge's carriers at 300 K", "program": "The DFT code and BoltzTraP2 26.3.1", "known_error": "We have no test on magnets or on bands as narrow as its electrons' and holes', whose masses depend strongly on the functional, and whose real carriers often hop as small polarons."}, "notes": ["A carrier's mass is the harmonic mean over directions.", "The distance to the next band is the least at one k-point, among the states within 0.1 eV of the edge.", "A density-of-states mass is that of one band with both spins which would hold as many carriers.", "r²SCAN puts lutetium's filled 4f level too high, so it may form the valence top here or mix into it, where a real crystal's doesn't.", "The moments are held in their order, which a real crystal may have lost at 300 K. Another order, even of nearly the same energy, can halve or double a heavy mass.", "Values are capped at 50 mₑ. A heavier mass is only rough, and the interpolation's noise can make it far too light.", "Coordinates of k are in the reciprocal axes of the conventional cell.", "The remaining notes are on the crystal's structure and ground state.", "r²SCAN can choose the wrong magnetic order, or give one to a crystal that really has none."], "caution": "Some of these results are doubtful; see the notes after them.", "structure": {"cell": {"a": 6.175, "b": 8.477, "c": 12.595}, "sites": [["Lu", "4a", 0, 0, 0.25], ["Cu", "4c", 0, 0, 0], ["B", "4b", 0.5, 0, 0.25], ["B", "16k", 0.1175, 0.3078, 0.0993], ["O", "8j", 0.1486, 0.3747, 0], ["O", "16k", 0.064, 0.1553, 0.112], ["O", "16k", 0.151, 0.4052, 0.1863]], "relaxed_in": "r²SCAN", "starting_structure": "a measured one from the Crystallography Open Database"}, "values": {"electron_mass_mₑ": 42, "electron_masses_by_direction_mₑ": {"along b": 25, "along c": 36, "along a": "over 50"}, "electron_density_of_states_mass_mₑ": 15, "effective_density_of_conduction_states_at_300_K_per_cm3": 1.4e+21, "conduction_bottom_at": "near k = (0, 0.54, 0)", "distance_to_the_next_conduction_band_of_its_spin_eV": 0.0, "distance_to_the_conduction_bottom_of_the_other_spin_eV": 3.26, "hole_mass_mₑ": 7.9, "hole_masses_by_direction_mₑ": {"along b": 4.1, "along a": 13, "along c": 16}, "hole_density_of_states_mass_mₑ": 4.5, "effective_density_of_valence_states_at_300_K_per_cm3": 2.4e+20, "valence_top_at": "Γ", "distance_to_the_next_valence_band_of_its_spin_eV": 0.04, "distance_to_the_valence_top_of_the_other_spin_eV": 0.23}, "ground_state": {"method": "r²SCAN", "program": "dft", "energy_above_hull_meV_per_atom": 21, "magnetic_order": "ferromagnetic", "kind_of_order_is_decided_in_this_method": false}, "notes_on_the_results": {"notes": ["Electrons, whose edge lies at a point near k = (0, 0.54, 0): 24.7 mₑ along b, 35.6 along c and 390 along a, with a harmonic mean of 42.2. Their density-of-states mass, that of one band with both spins which would hold as many carriers as all their valleys do, is 14.7 mₑ. At the edge's own wavevector, the next band of its spin lies 0.06 eV higher. Among the states within 0.1 eV of the edge, that vertical distance falls to zero. The other spin's edge lies about 3.26 eV higher.", "HSE06 puts the valence top in the other spin, so the holes' masses may differ from these.", "The gap of these bands, 1.76 eV, is well under HSE06's, 4.41, but HSE06 can overstate the gaps of such compounds, so either may be the nearer.", "The remaining notes are on the crystal's structure and ground state.", "The crystal's relaxation began in space group Iba2 with 34 atoms in the primitive cell, and ended within 0.03 Å of the higher symmetry of space group Ibam.", "The magnetic order is undecided, since the lowest states are too close to rank with confidence.", "The gap depends on the order: in r²SCAN and on the same k-points, another state, with opposed spins and no net moment, has a gap that is 0.12 eV wider.", "Without a U, the gap in r²SCAN of a compound with moments on an open d shell can be several times too narrow."]}, "run_times": {"this_property": ["r²SCAN single point with band energies, 6 runs (34 atoms, 135 k-points, spin-polarised): from 20 s (bands at 6 k-points) to 88 s (bands at 320 k-points) on 16 vCPUs (AMD EPYC), summing to 5.5 min.", "BoltzTraP2, band interpolation and Boltzmann transport (34 atoms, 6 bands, 157 irreducible k-points): 4 s on 4 vCPUs (AMD EPYC).", "Together these used 89 vCPU-minutes."]}}